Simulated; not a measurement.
{"formula": "RhSb2", "space_group": "P2_1/c", "property": "elastic stiffness", "method": {"name": "r²SCAN, from the stresses under strains of about 1% with the atoms relaxed, at 0 K", "program": "dft", "known_error": "In our tests of r²SCAN on semiconductors and insulators without moments, the bulk modulus was typically 6% from the measured one (167 crystals), and the shear modulus 4%, mostly too high (57)."}, "notes": ["The constants are the independent ones, in Voigt's notation, with x along a and y in the plane of a and b.", "The first three moduli are a polycrystal's, as Hill's means of Reuss's and Voigt's bounds, and they give the sound speeds and the Debye temperature. The hydrostatic bulk modulus is a single crystal's, in the limit of zero pressure. The minimum conductivity is Cahill's estimate of what vibrations alone would carry in the same solid fully disordered, at high temperature, and isn't the crystal's.", "An elastically stable crystal can still have unstable vibrations.", "The values leave out spin–orbit coupling.", "The remaining notes are on the crystal's structure and ground state.", "The ground state's two gaps alone don't show whether spin–orbit coupling has inverted the bands."], "caution": "The crystal's structure or ground state is in some doubt; see the notes after the results.", "structure": {"cell": {"a": 6.661, "b": 6.606, "c": 6.738, "beta": 116.21}, "sites": [["Rh", "4e", 0.2288, -0.0001, 0.2133], ["Sb", "4e", 0.1552, 0.1378, 0.8252], ["Sb", "4e", 0.349, 0.6357, 0.1274]], "relaxed_in": "r²SCAN", "starting_structure": "a measured one from the Crystallography Open Database"}, "values": {"bulk_modulus_GPa": 114, "shear_modulus_GPa": 68.4, "young_modulus_GPa": 171, "poisson_ratio": 0.25, "elastically_stable": true, "elastic_constants_GPa": {"C11": 205, "C12": 61.9, "C13": 69.3, "C22": 256, "C23": 57.1, "C33": 202, "C44": 63.2, "C55": 57.6, "C66": 85.5, "C15": 11.1, "C25": -13.0, "C35": -28.9, "C46": -24.4}, "density_g_per_cm3": 8.65, "hydrostatic_bulk_modulus_GPa": 113, "bulk_modulus_bounds_GPa": [113, 116], "shear_modulus_bounds_GPa": [63.8, 73.0], "universal_anisotropy_index": 0.75, "bulk_over_shear_modulus": 1.67, "young_moduli_along_x_y_z_GPa": [165, 229, 157], "linear_compressibilities_along_x_y_z_per_TPa": [2.83, 2.52, 3.51], "longitudinal_sound_speed_km_per_s": 4.87, "transverse_sound_speed_km_per_s": 2.81, "mean_sound_speed_km_per_s": 3.12, "debye_temperature_K": 331, "minimum_lattice_thermal_conductivity_W_per_m_K": 0.74}, "measured": ["Measured: density 8.867 g/cm³ (arsenopyrite, 298 K).", "Measured: density 8.85 g/cm³.", "Measured: density 8.89 g/cm³ (X-ray density)."], "ground_state": {"method": "r²SCAN", "program": "dft", "energy_above_hull_meV_per_atom": 0, "magnetic_order": "none"}, "notes_on_the_results": {"notes": ["The remaining notes are on the crystal's structure and ground state.", "In r²SCAN, a gap as narrow as this crystal's is often half the real one, or less."]}, "run_times": {"this_property": ["r²SCAN relaxation in a fixed cell for the elastic constants, 6 runs (12 atoms, 10×10×10 k-mesh, 5 steps): 2.2 to 8.0 min each on 16 vCPUs, summing to 25 min.", "r²SCAN relaxation in a fixed cell for the elastic constants, 2 runs (12 atoms, 10×10×10 k-mesh, 5 steps): 38 to 62 s each on one H100 GPU.", "Together these used 6.7 vCPU-hours and 1.7 min of an H100."]}}